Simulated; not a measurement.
{"formula": "GaSb", "space_group": "F-43m", "property": "the elastic constants, and the bulk, shear and Young's moduli", "method": {"name": "small strains, starting from the crystal as relaxed in rev-vdW-DF2", "program": "VASP 6.6.1", "run_in": "rev-vdW-DF2", "as_run": ["VASP strained the relaxed crystal, in rev-vdW-DF2."], "in_general": "The cell is strained slightly along each independent direction, its atoms are relaxed, and the elastic constants are read from the stresses, in the ground state's own method and magnetic order. The moduli are Hill's means for a dense polycrystal at 0 K. They say how a perfect crystal gives at first, and nothing of when it yields or breaks. Our DFT code, VASP or ABINIT gives the forces and stresses, and our own scripts fit the constants to them. Outside our DFT code they also relax the atoms, and they correct VASP's stress for its cutoff."}, "notes": ["VASP strained the relaxed crystal, in rev-vdW-DF2."], "values": {"bulk_modulus_in_GPa": 46, "shear_modulus_in_GPa": 29, "Young's_modulus_in_GPa": 72}, "structure": {"cell": {"a": 6.178}, "sites": [["Ga", "4a", 0, 0, 0], ["Sb", "4c", 0.25, 0.25, 0.25]], "relaxed_in": "rev-vdW-DF2", "starting_structure": "a calculated one from the Materials Project"}, "notes_on_the_results": {"notes": ["Elastic constants in GPa (atoms relaxed under strains of about 2%): C₁₁ = 73.1, C₁₂ = 32.8, C₄₄ = 36.8.", "A polycrystal, by Hill's mean: bulk modulus 46.2 GPa, shear modulus 28.9 GPa, Young's modulus 71.8 GPa, Poisson's ratio 0.24."]}, "run_times": {"this_calculation": ["The learned potential PET-OMat, finite-difference Hessian to precondition DFT's relaxation, 2 runs (2 atoms): 9 s each on 4 vCPUs (AMD EPYC).", "VASP, rev-vdW-DF2 relaxation in a fixed cell for the elastic constants, 2 runs (2 atoms, 19×19×19 k-mesh, 3 steps): 3.8 to 4.5 min each on 16 vCPUs.", "Together these used 2.2 vCPU-hours."]}}